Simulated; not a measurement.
{"formula": "ZnSb2F8", "space_group": "C2/m", "property": "relaxed structure and formation energy", "method": {"name": "r²SCAN+rVV10", "program": "dft", "known_error": "On layered crystals in our tests, it missed measured formation enthalpies by 0.08 eV per atom and volumes by 1.9% on average; but in 131 F-rich crystals, r²SCAN+rVV10, mostly without a U, made every volume smaller than the measured one, by 6% on average. Its competing phases and elements may have used one too. Put on one zero, their energies agreed within 0.13 meV per atom in nine of ten, but about one magnetic run in fifty ended in another state."}, "notes": ["A learned potential took the relaxation's first steps, and DFT finished it. No distortion of lower symmetry was looked for, except any that an order of spins or orbitals brings, so the crystal may be unstable against one.", "The values with spin–orbit coupling rest on a further run, with no atom moved. All the others leave it out.", "The hull is built from a list of measured and predicted phases of these elements, in the same method. Most of those were relaxed by a learned potential and then loosely by DFT, which in a few left the potential's cell as it was.", "A label such as F1 counts that element's sites, in the structure's order.", "The formation energy is relative to hcp Zn, rhombohedral Sb and F₂ molecules.", "Our list of phases has no other structure of this formula, so none was compared.", "The gap of a halide in r²SCAN+rVV10 is typically 25 to 35% too narrow, by our tests."], "caution": "Some of these results are doubtful; see the notes after them.", "values": {"formation_energy_eV_per_atom": -2.516, "energy_above_hull_meV_per_atom": 24, "cohesive_energy_eV_per_atom": 3.82, "band_gap_eV": 4.79, "gap_is_direct": false, "least_direct_gap_eV": 4.84, "density_g_per_cm3": 4.93, "volume_Å3_per_atom": 14.1, "magnetic_order": "none", "formation_energy_with_spin_orbit_eV_per_atom": -2.507, "band_gap_with_spin_orbit_eV": 4.75, "least_direct_gap_with_spin_orbit_eV": 4.81, "dimensions_of_bonding": 2, "is_polar": false, "nearest_neighbours_Å": {"Sb–F": 1.99, "Zn–F": 2.01}, "neighbours": {"Zn": "6 F (4 at 2.01 and 2 at 2.07 Å) [ZnF₆ octahedron, angles 86 to 94°]", "Sb": "7 F (4 at 1.99 to 2.13, 1 at 2.41 and 2 at 2.85 Å) [1 more F at 3.20 Å]", "F1": "1 Sb at 1.99 Å and 1 Zn at 2.07 Å (Sb–F–Zn 147°)", "F2": "2 Sb at 1.99 and 2.41 Å (113° apart)", "F3": "1 Zn at 2.01 Å and 2 Sb at 2.13 and 2.85 Å"}, "shortest_distances_of_other_pairs_Å": {"Sb–Sb": 3.67, "Zn–Sb": 3.88}, "lowest_mixture_of_other_formulas": [{"formula": "SbF3", "space_group": "Ama2", "share_of_atoms": 0.727, "formation_energy_eV_per_atom": -2.51, "structure_is_from": "the Materials Project"}, {"formula": "ZnF2", "space_group": "P4_2/mnm", "share_of_atoms": 0.273, "formation_energy_eV_per_atom": -2.619, "structure_is_from": "the Materials Project"}], "energy_above_that_mixture_meV_per_atom": 24}, "structure": {"cell": {"a": 9.212, "b": 6.92, "c": 5.092, "beta": 107.15}, "sites": [["Zn", "2a", 0, 0, 0], ["Sb", "4i", 0.337, 0, 0.688], ["F", "4i", 0.1293, 0, 0.7305], ["F", "4i", 0.3919, 0, 0.0964], ["F", "8j", 0.142, 0.1985, 0.229]], "relaxed_in": "r²SCAN+rVV10", "before_relaxation": {"source": "a calculated one from the Alexandria database", "space_group": "C2/m", "cell": {"a": 9.68, "b": 7.086, "c": 5.197, "beta": 109.43}, "sites": [["Zn", "2a", 0, 0, 0], ["Sb", "4i", 0.3306, 0, 0.6984], ["F", "4i", 0.1327, 0, 0.7478], ["F", "4i", 0.4014, 0, 0.1118], ["F", "8j", 0.1398, 0.1986, 0.2357]]}}, "notes_on_the_results": {"notes": ["In a separate calculation of its elastic constants at 0 K, a strain lowered the structure's energy, so it came out mechanically unstable. These values are for it undistorted.", "The strongest bonds, judged by their lengths, form layers, and the shortest contact between those is F–F at 2.81 Å.", "The relaxed crystal is itself among the listed phases, one from Alexandria.", "No moments survive from a start with parallel spins.", "The band gap is indirect, from a point near k = (0.27, 0.46, −0.25) to a point near k = (0.05, 0.54, −0.01). The least direct gap lies at a point near k = (0.01, 0.48, 0.01). Here k is in the reciprocal axes of the conventional cell."]}, "run_times": {"relaxation_and_ground_state": ["The learned potential PET-MAD, first guess at the structure, which DFT may not use (11 atoms): 9 s on 4 vCPUs (Intel Xeon).", "r²SCAN+rVV10 single point, 2 runs (11 atoms): 6 s (60 k-points, spin-polarised) and 10 s (36 k-points) on 4 vCPUs.", "r²SCAN+rVV10 relaxation (11 atoms, 60 k-points, 10 steps): 44 s on 4 vCPUs (AMD EPYC 7R43).", "r²SCAN+rVV10 relaxation (11 atoms, 256 k-points, 2 steps): 9 s on 16 vCPUs (AMD EPYC).", "r²SCAN+rVV10 single point with band energies, 3 runs (11 atoms, 60 k-points): from 6 s (bands at 38 k-points) to 8 s (bands at 119 k-points) on 4 vCPUs, summing to 21 s.", "r²SCAN+rVV10+SOC single point with band energies (11 atoms, 36 k-points, bands at 14 k-points): 5 s on 16 vCPUs (AMD EPYC).", "Together these used 9.7 vCPU-minutes."]}}